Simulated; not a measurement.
{"formula": "Hf2Ag", "space_group": "I4/mmm", "property": "plasma frequency and Fermi velocity", "method": {"name": "r²SCAN", "program": "The DFT code and BoltzTraP2 26.3.1", "known_error": "In our tests on 28 metals, its plasma frequencies missed the measured ones by 13% in the median and were mostly too high, most of all in the magnets Fe and FeSn, at 1.7 and 2.6 times the measured."}, "notes": ["BoltzTraP2 interpolated the bands from 712 irreducible k-points. The sums over the Fermi surface are at 300 K, without spin–orbit coupling. The plasma frequency is Drude's, unscreened. All electrons are taken to have one mean free path λ, which isn't calculated. Correlations that make electrons heavier are left out."], "values": {"plasma_frequency_eV": 3.68, "rms_fermi_velocity_1e5_m_per_s": 5.35, "resistivity_times_mean_free_path_1e-16_ohm_m2": 20.9, "lowest_plasma_frequency_eV": 3.46, "highest_plasma_frequency_eV": 3.78, "resistivity_times_mean_free_path_along_best_axis_1e-16_ohm_m2": 19.3, "resistivity_times_mean_free_path_along_worst_axis_1e-16_ohm_m2": 24.9}, "structure": {"cell": {"a": 3.206, "c": 11.943}, "sites": [["Hf", "4e", 0, 0, 0.3353], ["Ag", "2a", 0, 0, 0]], "relaxed_in": "r²SCAN", "starting_structure": "a calculated one from the Materials Project"}, "ground_state": {"method": "r²SCAN", "program": "dft", "energy_above_hull_meV_per_atom": 0, "magnetic_order": "none"}, "notes_on_the_results": {"notes": ["The plasma frequency is 3.78 eV in the ab plane and 3.46 along c, with a root mean square of 3.68.", "The resistivity times λ is 19.3 × 10⁻¹⁶ Ω m² in the ab plane and 24.9 along c, with a harmonic mean of 20.9."]}, "run_times": {"this_property": ["r²SCAN single point with band energies, 5 runs (3 atoms, 800 k-points): from 5 s (bands at 108 k-points) to 15 s (bands at 712 k-points) on 4 vCPUs (AMD EPYC), summing to 48 s.", "BoltzTraP2, band interpolation and Boltzmann transport, 3 runs (3 atoms): from 4 s (2 bands, 108 irreducible k-points) to 6 s (3 bands, 712 irreducible k-points) on 4 vCPUs (AMD EPYC), summing to 15 s.", "Together these used 4.2 vCPU-minutes."]}}